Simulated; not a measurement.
{"formula": "KLaTe2", "space_group": "R-3m", "property": "point defect", "of": {"defect": "I on Te's site"}, "method": {"name": "HSE06 supercell at one k-point, with the atoms held where r²SCAN+rVV10 left them after a search in PBEsol, and corrected for its size", "program": "VASP 6.6.1, with our DFT code for the band gap and the permittivities, and pydefect 0.10.1 for the correction"}, "notes": ["Charges from +1 to −1 were calculated, in a supercell of 48 atoms whose images lie 12.7 Å apart. There, at one mean-value k-point, away from Γ, VASP relaxed ten defect structures with PBEsol, and then, with r²SCAN+rVV10, the best at each charge that the defect held. A relaxation stops, often at its first step in the second functional, once it is predicted to gain under 4 meV more in the first or 8 meV in the second, and that gain is counted. One that runs out of steps may have up to 50 meV left. The size correction (after Kumagai and Oba) uses a static permittivity of 7.5 to 13.7 by axis.", "Only the nearest neighbours are listed, so longer bonds may be left out.", "A shallow level's depth isn't the hybrid's own, since the model takes its mass and permittivity from the study in r²SCAN.", "The remaining notes are on the crystal's structure and ground state.", "The gap in r²SCAN+rVV10 is typically 20 to 30% too narrow, by our tests.", "With spin–orbit coupling a gap in r²SCAN+rVV10 is usually too narrow, so it needn't be nearer the real one than the gap without."], "caution": "Some of these results are doubtful; see the notes after them.", "values": {"host_band_gap_eV": 2.2, "stable_charges": [1, 0], "transition_levels": [{"charges": "+1/0", "above_valence_band_eV": 2.14, "below_conduction_band_eV": 0.06, "kind": "shallow donor"}]}, "structure": {"cell": {"a": 4.686, "c": 24.219}, "sites": [["K", "3a", 0, 0, 0], ["La", "3b", 0, 0, 0.5], ["Te", "6c", 0, 0, 0.2402]], "relaxed_in": "r²SCAN+rVV10", "starting_structure": "a measured one from the Crystallography Open Database"}, "ground_state": {"method": "r²SCAN+rVV10", "program": "our DFT code", "energy_above_hull_meV_per_atom": 0, "magnetic_order": "none"}, "notes_on_the_results": {"notes": ["VASP then ran HSE06 on two of the defect's structures and on the perfect cell, with the atoms held. Those are the states that were stable in r²SCAN or might become so, and the hybrid hasn't tested any other charge. The valence-band top is the perfect cell's highest level, moved by r²SCAN's step from its k-point to the true top, and the gap of 2.2 eV is HSE06's by our DFT code. These values leave out spin–orbit coupling, which narrows the ground state's gap by 0.25 eV.", "As the Fermi level rises through the gap, the defect's charge goes from +1 to 0. (+1/0) is shallow: no deeper state of its electron was found, and a hydrogen-like model with a calculated band mass of 0.55 free-electron masses binds it by roughly 0.06 eV. No negative state was found to be stable in the gap.", "Counting from the valence-band top, the study from r²SCAN+rVV10's energies, in the same gap, has (+1/0) shallow, about 0.06 eV from the conduction-band bottom by a hydrogen-like model.", "At a charge of +1, it has 3 La at 3.42 Å and 3 K at 3.60 Å, where Te had 3 La at 3.24 Å and 3 K at 3.52 Å.", "In HSE06 some of the charge is in a band at a charge of 0, so that state is left out.", "Much of the conduction-band bottom lies on La, whose 4f levels r²SCAN+rVV10 misplaces, so the defect's levels are less sure than usual. At a charge of −1 the extra electrons spread widely from each of the search's usual starting structures that settled in PBEsol, whose conduction band lies too low. So four distorted starting structures were relaxed again at a k-point where that band lies 0.28 eV higher. None gave a settled structure with those electrons localised in the gap. A DX centre isn't ruled out.", "These further numbers aren't settled. A state at a charge of 0 isn't counted, since some of the charge is in a band. If it is counted, then by HSE06's own states, at +1 and 0, (+1/0) lies 0.08 eV below the conduction-band bottom. The energy of so spread an electron depends on the cell. At its one k-point, the perfect crystal's lowest empty level lies 0.13 eV above the conduction-band bottom, and the electron gains up to 0.07 eV by exchange with itself."], "on_the_method": {"known_error": "Twenty donors' levels were 0.13 eV from measured ones on average, but the eight deeper than 0.1 eV were 0.3 off and the worst 1.2."}}, "run_times": {"this_property": ["Our DFT code, r²SCAN single point, 2 runs (4 atoms): 5 s (64 k-points) and 7 s (256 k-points) on 4 vCPUs (AMD EPYC).", "Our DFT code, r²SCAN single point with band energies, 2 runs (4 atoms, 64 k-points): 5 s (bands at 13 k-points) and 7 s (bands at 48 k-points) on 4 vCPUs (AMD EPYC).", "Our DFT code, HSE06 single point with band energies (4 atoms, 64 k-points, bands at 1 k-point): 24 s on 16 vCPUs (AMD EPYC).", "Our DFT code, r²SCAN single point with band energies (4 atoms, 108 k-points, bands at 4 k-points): 6 s on 4 vCPUs (AMD EPYC).", "Our DFT code, r²SCAN DFPT Γ-point phonons, permittivity and Born charges with their ground state (4 atoms, 108 k-points, further k-points of its own for the field's response): 29 s on 4 vCPUs (AMD EPYC).", "pydefect, finite-size charge corrections, 10 runs: 2 to 3 s each on 4 vCPUs, summing to 23 s.", "Its runs, timed or not, include those on the perfect crystal, and the semilocal search for the defect's structures."]}}